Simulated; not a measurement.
{"formula": "K(F2)2(HF2)", "space_group": "C2/m", "property": "band gap", "method": {"name": "HSE06, without phonons or spin–orbit coupling, but for the values that name the coupling", "program": "dft"}, "notes": ["Coordinates of k are in the reciprocal axes of the conventional cell."], "caution": "The crystal's structure or ground state is in some doubt; see the notes after the results.", "values": {"band_gap_eV": 4.92, "gap_type": "direct", "valence_top_at": "zone-boundary point k = (1, 0, 0)", "conduction_bottom_at": "zone-boundary point k = (1, 0, 0)", "least_direct_gap_eV": 4.92, "band_gap_with_spin_orbit_eV": 4.92}, "structure": {"cell": {"a": 11.621, "b": 4.098, "c": 5.482, "beta": 112.45}, "sites": [["K", "2a", 0, 0, 0], ["H", "2d", 0, 0.5, 0.5], ["F", "4i", 0.1865, 0, 0.698], ["F", "4i", 0.3102, 0, 0.6984], ["F", "4i", 0.4959, 0, 0.2896]], "relaxed_in": "r²SCAN", "starting_structure": "a calculated one from the Alexandria database"}, "ground_state": {"method": "r²SCAN", "program": "dft", "energy_above_hull_meV_per_atom": 27, "band_gap_eV": 3.17, "magnetic_order": "none"}, "notes_on_the_results": {"notes": ["Spin–orbit coupling doesn't change the gap in r²SCAN on this structure, and so is taken not to change HSE06's.", "The remaining notes are on the crystal's structure and ground state.", "Another structure of this formula, one from Alexandria in space group P-1, lies 7 meV per atom below the crystal."], "on_the_method": {"known_error": "In our tests on ten ionic halides to which it gave 4 to 6 eV, HSE06 was 1.1 to 2.6 eV narrower than the measured band gap."}}, "run_times": {"this_property": ["HSE06 single point with band energies (8 atoms, 48 k-points, bands at 4 k-points): 7 s on 16 vCPUs (Intel Xeon).", "r²SCAN+SOC single point with band energies (8 atoms, 100 k-points, with a search for the band edges over many further k-points): 6 s on 16 vCPUs (Intel Xeon).", "Together these used 3.5 vCPU-minutes.", "Of these, the runs added for a study of the band edges with spin–orbit coupling (methods run: r²SCAN+SOC) used 96 vCPU-seconds.", "A calculation may also rest on runs that weren't added for it."]}}